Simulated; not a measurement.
{"formula": "ZrCuZn11", "space_group": "C2/m", "property": "Bader charges", "method": {"name": "r²SCAN, with Bader's analysis of the density", "program": "our DFT code", "known_error": "In our tests on over 100 crystals, our DFT code's and VASP's mean charges of an element differed by 0.01 e in the median, and by about 0.3 e at most, in perchlorates, where our DFT code's match a calculation with all the electrons."}, "notes": ["Sites are numbered by element in the order of the structure's list, and are given only where an element's atoms differ by 0.05 e or more.", "A Bader charge is not an oxidation state: in a salt it's usually smaller, and in an alloy it also counts how the atoms share the space.", "Our own script averages the atoms' charges, and gives any maximum of the density on a bond between two like atoms of a non-metal or metalloid to those atoms.", "Electrons between the atoms, as in an electride, count as an atom's unless the density has a maximum there."], "structure": {"cell": {"a": 5.031, "b": 12.16, "c": 6.576, "beta": 112.31}, "sites": [["Zr", "2a", 0, 0, 0], ["Cu", "2d", 0, 0.5, 0.5], ["Zn", "2c", 0, 0, 0.5], ["Zn", "4e", 0.25, 0.25, 0], ["Zn", "8j", 0.1037, 0.3944, 0.2148], ["Zn", "8j", 0.1854, 0.1734, 0.3539]], "relaxed_in": "r²SCAN", "starting_structure": "a calculated one from the Alexandria database"}, "values": {"mean_charges_e": {"Zr": 1.46, "Cu": -0.33, "Zn": -0.1}, "charges_of_unlike_sites_e": {"Zn1": -0.08, "Zn2": -0.15, "Zn3": -0.15, "Zn4": -0.04}, "mean_basin_volumes_Å3": {"Zr": 16.2, "Cu": 13.2, "Zn": 14.2}}, "ground_state": {"method": "r²SCAN", "program": "our DFT code", "energy_above_hull_meV_per_atom": 0, "magnetic_order": "none"}, "run_times": {"this_property": ["Our DFT code, r²SCAN single point with Bader charges (13 atoms, 480 k-points): 21 s on 16 vCPUs (AMD EPYC)."]}}